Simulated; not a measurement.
{"formula": "LuFe2", "space_group": "Fd-3m", "property": "surface energy and work function", "of": {"face": "(1 1 0)", "terminations": ["half a plane of Fe, with LuFe at 1.27 Å beneath it as cut", "half a plane of Fe, with LuFe at 1.27 Å beneath it as cut"]}, "method": {"name": "r²SCAN on a slab", "program": "dft", "known_error": "In our r²SCAN tests on four faces of Fe and Ni, work functions were 0.25 to 1.0 eV too low, and Fe's mean surface energy matched measurement; other magnets' are untested."}, "notes": ["The slab was started in the crystal's magnetic order, and no other was tried at the face.", "The surface stress is rough: in our test on one face of a metal, it went from 0.8 to 1.9 N/m with the mesh and the thickness.", "The moments are sizes, for each element's outermost atoms, however deep those lie. Each is within a sphere whose radius is about 0.4 of its atom's shortest bond, so a change in that bond at the face changes the value by that alone.", "The cut leaves half of one plane on each side, and a face that ends in a whole plane can have very different values.", "The cut breaks 38.0 Lu–Fe (2.99 Å), 16.3 Fe–Fe (2.55 Å) and 5.4 Lu–Lu (3.12 Å) bonds per nm², for the two new faces together.", "The slab's two sides end in the same planes, but their atoms may lie differently, so its energy and stress are their means, and any pair of numbers has one for each.", "The slab is bare and stoichiometric. A learned potential (PET-OMat) chose its cut and starting positions, from which r²SCAN relaxed it, with its middle held. A reconstruction may have been missed, and no other thickness was tried.", "The remaining notes are on the crystal's structure and ground state.", "r²SCAN puts the magnetic metals Cr, Fe and Co too low in energy beside many of their compounds, so one that has been made can seem unstable, most of all where that element is among its competing phases.", "r²SCAN can give a metal moments that are too large, or that the real one lacks, and can choose the wrong order."], "structure": {"origin_choice": 2, "cell": {"a": 7.214}, "sites": [["Lu", "8a", 0.125, 0.125, 0.125], ["Fe", "16d", 0.5, 0.5, 0.5]], "relaxed_in": "r²SCAN", "starting_structure": "a calculated one from the Materials Project", "slab": {"atoms": 60, "thickness_A": 12.8, "surface_cell": {"a": 5.1, "b": 14.43, "gamma": 90.0}}}, "values": {"mean_surface_energy_J_per_m2": 1.83, "work_function_eV": [3.62, 3.65], "mean_tensile_surface_stress_averaged_over_directions_N_per_m": 0.7, "outer_atoms_move_out_from_slab_middle_A": [{"Fe": -0.19}, {"Fe": -0.23}], "moment_within_spheres_of_topmost_atoms_μB": [{"Fe": 2.81, "Lu": 0.33}, {"Fe": 2.74, "Lu": 0.33}], "their_moment_within_spheres_in_the_crystal_μB": [{"Fe": 2.51, "Lu": 0.47}, {"Fe": 2.51, "Lu": 0.47}]}, "ground_state": {"method": "r²SCAN", "program": "dft", "energy_above_hull_meV_per_atom": 5, "magnetic_order": "ferromagnetic"}, "notes_on_the_results": {"notes": ["Another cut of this face gives 1.83 J/m², as the mean of its two sides.", "Another cut of this face gives 1.8 J/m²."]}, "run_times": {"this_property": ["The learned potential PET-OMat, first guess at the structure, which DFT may not use (6 atoms): 8 s on 4 vCPUs (AMD EPYC).", "The learned potential PET-OMat, screening and relaxations of candidate slabs, 3 runs (at most 96 atoms): from 58 s (1 face) to 3.5 min (7 faces) on 16 vCPUs (AMD EPYC), summing to 5.5 min.", "r²SCAN relaxation in a fixed cell, 7 runs (spin-polarised, cell with vacuum): from 47 s (18 atoms, 64 k-points, 4 steps) to 7.3 min (60 atoms, 20 k-points, 5 steps) on 16 vCPUs (AMD EPYC), summing to 22 min.", "r²SCAN single point, 11 runs (spin-polarised): from 33 s (18 atoms, 121 k-points, cell with vacuum) to 7.4 min (60 atoms, 48 k-points, cell with vacuum) on 16 vCPUs (AMD EPYC), summing to 34 min.", "r²SCAN single point, 3 runs (6 atoms, spin-polarised): from 2.1 min (1,936 k-points) to 4.0 min (2,288 k-points) on 4 vCPUs (Intel Xeon), summing to 8.2 min.", "Together these used 17 vCPU-hours.", "These runs were for 7 cuts of its faces together."]}}